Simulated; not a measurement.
{"material": "KNbO₃/SrZr₀.₇₅Ti₀.₂₅O₃ on PrScO₃(001)", "family": "junctions of perovskite oxides", "design": {"substrate": "PrScO3", "face": "001", "first": "KNbO3", "second": "SrZr0.75Ti0.25O3"}, "junction": "KNbO₃/SrZr₀.₇₅Ti₀.₂₅O₃ on PrScO₃(001)", "structure": "perovskite", "substrate": "PrScO₃", "face": "(001)", "method": {"program": "dft", "version": "0.2.0 for most permittivities and relaxations of superlattices", "settings": "PAW at 520 eV. Each layer is relaxed in r²SCAN as a strained bulk crystal. Its band edges are those of a dielectric-dependent hybrid, which is PBE0 with its share of exact exchange set once to the inverse of the layer's electronic permittivity in r²SCAN. r²SCAN adds the shifts from a finer k-mesh and from spin–orbit coupling. The potentials at the atoms of an r²SCAN superlattice line up the two layers, whose middles are held while the interfaces relax, and the barriers are the mean of its two interfaces'."}, "check_against_measurements": {"summary": "The barrier for holes was compared with five measured junctions (Schafranek et al., 2011; Treske et al., 2015; Baniecki et al., 2017; Kim et al., 2019; Hoffmann et al., 2026), which are too few for a verdict. Two of the five are photoemission values that their authors think 0.3 and 0.4 eV too small, and two more junctions were left out since laboratories disagree. Its mean error was 0.58 eV in a value, more than the measured values' mean size of 0.34 eV, and 0.43 eV in a change between two junctions, which beats predicting no change (0.73 eV) only through one of the five. Two barriers calculated as 1.1 eV were measured as 0.16 and 0.30 eV, and one calculated as −0.54 eV as 0.15 eV. HSE06, which hadn't been chosen beforehand, did better on the same five, with 0.37 eV in a value and 0.16 eV in a change. The barrier for electrons did worse than predicting no change, with a mean error of 1.2 eV on six junctions, whose values were derived from valence offsets and gaps, or from tunnelling fits that their authors call underestimates (Kim et al., 2017 and 2019; Cho et al., 2021). Alloys and the gaps are unchecked.", "properties": {"barrier for holes": {"bar": "missed, with too few cases, an error in a change of 0.43 eV, against a bar of 0.35 and 0.73 for predicting no change, and an error in a value of 0.58 eV, against a bar of 0.17", "least_change_taken_as_resolved": "0.75 eV"}}, "failed": {"barrier for electrons": "an error in a change of 0.83 eV, against a bar of 0.13 and 0.27 for predicting no change"}}, "warnings": "An alloy is one small ordered cell, the interfaces are undoped, and the atoms don't vibrate. Whether a layer could be grown, or would relax its strain, separate or take another structure, is untested. Each bulk layer keeps a centre of inversion, so a ferroelectric is calculated unpolarised. The superlattice's free planes can polarise. In five junctions with a titanate, barring their moves in the plane changed the r²SCAN line-up by up to 0.05 eV. Relaxed in the DFT code's r²SCAN, eleven alloys' lattice constants lay from 0.1% below to 0.8% above the interpolated ones, so an alloy's strains can be out by that much. Two B cations in equal amounts are in rock-salt order, whose gap may be far from a random alloy's. The layers share an AO plane at one interface and a BO₂ plane at the other, and the barriers are the mean of the two. Those planes leave no charge even where the cations' valences differ, so any electron gas is left out.", "definitions": "The barrier for electrons is the second layer's conduction edge less the first's, and that for holes is the first's valence edge less the second's. Of the four methods, the last is the result, and the only one that the check against measurements speaks of. The substrate only sets the lattice in the plane. Strain is positive under tension, against a lattice that in an alloy is interpolated linearly between calculated ones.", "barriers_from_the_first_layer_into_the_second_eV": {"r²SCAN": {"electrons": 1.241, "holes": 0.023}, "HSE06": {"electrons": 1.456, "holes": 0.054}, "dielectric-dependent hybrid": {"electrons": 1.548, "holes": 0.33}, "that hybrid with spin–orbit coupling": {"electrons": 1.584, "holes": 0.333}}, "calculated_alignment": "straddling (type I)", "layers": [{"material": "KNbO₃", "is_an_ordered_model_of_an_alloy": false, "strains_along_the_cell_vectors_in_the_plane_percent": [0.99, 0.99], "principal_strains_in_the_plane_percent": [0.99, 0.99], "strain_along_the_growth_percent": -0.37, "mean_bonds_A": {"Nb–O": 2.009}, "mean_B_O_B_angles_degrees": {"in the plane": 180.0, "across the plane": 180.0}, "electronic_permittivity_r2scan": 5.79, "share_of_exact_exchange": 0.173, "orbitals_of_the_edges_r2scan": {"valence": {"O 2p": 1.0}, "conduction": {"Nb 4d": 1.0}}, "gap_eV": {"r²SCAN": 1.885, "HSE06": 2.759, "dielectric-dependent hybrid": 2.859, "that hybrid with spin–orbit coupling": 2.821}, "structure_before_relaxing_A": {"symbols": ["O", "O", "O", "O", "O", "O", "O", "O", "O", "O", "O", "O", "Nb", "Nb", "Nb", "Nb", "K", "K", "K", "K"], "cell": [[5.708, 0.0, 0.0], [0.0, 5.708, 0.0], [0.0, 0.0, 7.944863]], "positions": [[1.2843, 1.5697, -0.19865], [4.1383, 1.2843, 0.19865], [1.5697, 4.4237, -0.19865], [4.4237, 4.1383, 0.19865], [0.285359, 0.0, 1.986216], [2.568641, 2.854, 1.986216], [1.2843, 1.5697, 4.171081], [4.1383, 1.2843, 3.773782], [1.5697, 4.4237, 4.171081], [4.4237, 4.1383, 3.773782], [-0.285359, 0.0, 5.958647], [3.139359, 2.854, 5.958647], [0.0, 0.0, 0.0], [2.854, 2.854, 0.0], [0.0, 0.0, 3.972431], [2.854, 2.854, 3.972431], [2.854, 0.0, 1.986216], [0.0, 2.854, 1.986216], [2.854, 0.0, 5.958647], [0.0, 2.854, 5.958647]]}, "structure_after_relaxing_A": {"symbols": ["O", "O", "O", "O", "O", "O", "O", "O", "O", "O", "O", "O", "Nb", "Nb", "Nb", "Nb", "K", "K", "K", "K"], "cell": [[5.708, 0.0, 0.0], [0.0, 5.708, 0.0], [0.0, 0.0, 7.962785]], "positions": [[1.42703, 1.426978, 7.962469], [4.28103, 1.427022, 0.000316], [1.42697, 4.280978, 7.962469], [4.28097, 4.281022, 0.000316], [0.000495, -8.2e-05, 1.990696], [2.853505, 2.853918, 1.990696], [1.42703, 1.426978, 3.981708], [4.28103, 1.427022, 3.981076], [1.42697, 4.280978, 3.981708], [4.28097, 4.281022, 3.981076], [5.707505, 8.2e-05, 5.972088], [2.854495, 2.854082, 5.972088], [-0.0, 0.0, 0.0], [2.854, 2.854, 0.0], [-0.0, -0.0, 3.981392], [2.854, 2.854, 3.981392], [2.854011, -2.2e-05, 1.990696], [-1.1e-05, 2.853978, 1.990696], [2.853989, 2.2e-05, 5.972088], [1.1e-05, 2.854022, 5.972088]]}}, {"material": "SrZr₀.₇₅Ti₀.₂₅O₃", "is_an_ordered_model_of_an_alloy": true, "strains_along_the_cell_vectors_in_the_plane_percent": [-0.56, -0.56], "principal_strains_in_the_plane_percent": [-0.56, -0.56], "strain_along_the_growth_percent": 0.63, "mean_bonds_A": {"Zr–O": 2.087, "Ti–O": 1.983}, "mean_B_O_B_angles_degrees": {"in the plane": 158.7, "across the plane": 161.0}, "electronic_permittivity_r2scan": 4.54, "share_of_exact_exchange": 0.22, "orbitals_of_the_edges_r2scan": {"valence": {"O 2p": 0.988}, "conduction": {"O 2p": 0.019, "Zr 4d": 0.272, "Ti 3d": 0.706}}, "gap_eV": {"r²SCAN": 3.149, "HSE06": 4.269, "dielectric-dependent hybrid": 4.738, "that hybrid with spin–orbit coupling": 4.737}, "structure_before_relaxing_A": {"symbols": ["O", "O", "O", "O", "O", "O", "O", "O", "O", "O", "O", "O", "Zr", "Zr", "Zr", "Ti", "Sr", "Sr", "Sr", "Sr"], "cell": [[5.708, 0.0, 0.0], [0.0, 5.708, 0.0], [0.0, 0.0, 8.145276]], "positions": [[1.2843, 1.5697, -0.203622], [4.1383, 1.2843, 0.203622], [1.5697, 4.4237, -0.203622], [4.4237, 4.1383, 0.203622], [0.285415, 0.0, 2.036319], [2.568585, 2.854, 2.036319], [1.2843, 1.5697, 4.27626], [4.1383, 1.2843, 3.869016], [1.5697, 4.4237, 4.27626], [4.4237, 4.1383, 3.869016], [-0.285415, 0.0, 6.108957], [3.139415, 2.854, 6.108957], [0.0, 0.0, 0.0], [2.854, 2.854, 0.0], [0.0, 0.0, 4.072638], [2.854, 2.854, 4.072638], [2.854, 0.0, 2.036319], [0.0, 2.854, 2.036319], [2.854, 0.0, 6.108957], [0.0, 2.854, 6.108957]]}, "structure_after_relaxing_A": {"symbols": ["O", "O", "O", "O", "O", "O", "O", "O", "O", "O", "O", "O", "Zr", "Zr", "Zr", "Ti", "Sr", "Sr", "Sr", "Sr"], "cell": [[5.708, 0.0, 0.0], [0.0, 5.708, 0.0], [0.00608, -0.007845, 8.168871]], "positions": [[1.142895, 1.712847, 7.907104], [3.986958, 1.136077, 0.244581], [1.727122, 4.564078, 7.92429], [4.571185, 3.987308, 0.261767], [0.351832, 0.075443, 2.051787], [2.535999, 2.903201, 2.116071], [1.373949, 1.567401, 4.328225], [4.138842, 1.363132, 3.852472], [1.575237, 4.337023, 4.316399], [4.340131, 4.132754, 3.840645], [5.362247, -0.083288, 6.117084], [3.178081, 2.796954, 6.052799], [0.0, 0.0, -0.0], [2.854, 2.854, -0.0], [0.00304, -0.003922, 4.084435], [2.85704, 2.850078, 4.084435], [2.868964, -0.127653, 2.107993], [-0.009508, 2.741947, 2.110407], [2.845115, 0.119808, 6.060878], [0.015587, 2.958208, 6.058463]]}}], "superlattice": {"thicknesses_A": {"KNbO₃": 21.9, "SrZr₀.₇₅Ti₀.₂₅O₃": 26.5}, "atoms_held": [1, 3, 6, 8, 11, 14, 17, 20, 23, 26, 29, 31, 34, 36, 39, 42, 45, 48, 51, 53, 56, 59, 63, 66, 70, 73, 76, 79, 82, 85, 89, 92, 95, 98, 102, 105, 108, 111, 115, 118], "structure_before_relaxing_A": {"symbols": ["O", "O", "O", "O", "O", "O", "O", "O", "O", "O", "O", "O", "O", "O", "O", "O", "O", "O", "O", "O", "O", "O", "O", "O", "O", "O", "O", "O", "O", "O", "O", "O", "O", "Nb", "Nb", "Nb", "Nb", "Nb", "Nb", "Nb", "Nb", "Nb", "Nb", "Nb", "K", "K", "K", "K", "K", "K", "K", "K", "K", "K", "K", "O", "O", "O", "O", "O", "O", "O", "O", "O", "O", "O", "O", "O", "O", "O", "O", "O", "O", "O", "O", "O", "O", "O", "O", "O", "O", "O", "O", "O", "O", "O", "O", "O", "O", "O", "O", "O", "O", "O", "Zr", "Zr", "Zr", "Zr", "Zr", "Zr", "Zr", "Zr", "Zr", "Zr", "Ti", "Ti", "Ti", "Sr", "Sr", "Sr", "Sr", "Sr", "Sr", "Sr", "Sr", "Sr", "Sr", "Sr", "Sr", "Sr"], "cell": [[5.708, 0.0, 0.0], [0.0, 5.708, 0.0], [0.01976, -0.025496, 48.44649]], "positions": [[1.44679, 1.401482, 48.446174], [1.42703, 1.426978, 7.962469], [1.42703, 1.426978, 15.925254], [4.28103, 1.427022, 7.963101], [4.28103, 1.427022, 15.925886], [1.44673, 4.255482, 48.446174], [1.42697, 4.280978, 7.962469], [1.42697, 4.280978, 15.925254], [4.28097, 4.281022, 7.963101], [4.28097, 4.281022, 15.925886], [5.708495, -8.2e-05, 1.990696], [5.708495, -8.2e-05, 9.953481], [5.708495, -8.2e-05, 17.916266], [2.853505, 2.853918, 1.990696], [2.853505, 2.853918, 9.953481], [2.853505, 2.853918, 17.916266], [1.42703, 1.426978, 3.981708], [1.42703, 1.426978, 11.944493], [1.42703, 1.426978, 19.907278], [4.28103, 1.427022, 3.981076], [4.28103, 1.427022, 11.943861], [4.28103, 1.427022, 19.906646], [1.42697, 4.280978, 3.981708], [1.42697, 4.280978, 11.944493], [1.42697, 4.280978, 19.907278], [4.28097, 4.281022, 3.981076], [4.28097, 4.281022, 11.943861], [4.28097, 4.281022, 19.906646], [5.707505, 8.2e-05, 5.972088], [5.707505, 8.2e-05, 13.934873], [2.854495, 2.854082, 5.972088], [2.854495, 2.854082, 13.934873], [2.854495, 2.854082, 21.897658], [0.0, 0.0, 0.0], [5.708, 0.0, 7.962785], [5.708, 0.0, 15.92557], [2.854, 2.854, 7.962785], [2.854, 2.854, 15.92557], [5.708, 0.0, 3.981392], [5.708, 0.0, 11.944177], [5.708, 0.0, 19.906962], [2.854, 2.854, 3.981392], [2.854, 2.854, 11.944177], [2.854, 2.854, 19.906962], [2.854011, -2.2e-05, 1.990696], [2.854011, -2.2e-05, 9.953481], [2.854011, -2.2e-05, 17.916266], [5.707989, 2.853978, 1.990696], [5.707989, 2.853978, 9.953481], [5.707989, 2.853978, 17.916266], [2.853989, 2.2e-05, 5.972088], [2.853989, 2.2e-05, 13.934873], [5.708011, 2.854022, 5.972088], [5.708011, 2.854022, 13.934873], [5.708011, 2.854022, 21.897658], [1.138335, 1.718731, 23.67811], [1.144415, 1.710886, 31.846981], [1.150495, 1.703041, 40.015852], [3.988478, 1.134116, 24.184458], [3.994558, 1.126271, 32.353329], [4.000638, 1.118426, 40.5222], [3.986958, 1.136077, 0.244581], [1.722562, 4.569962, 23.695296], [1.728642, 4.562117, 31.864167], [1.734722, 4.554272, 40.033038], [4.572705, 3.985347, 24.201644], [4.578785, 3.977502, 32.370515], [4.584865, 3.969657, 40.539386], [4.571185, 3.987308, 0.261767], [0.353352, 0.073482, 25.991664], [0.359432, 0.065637, 34.160535], [0.365512, 0.057792, 42.329406], [2.537519, 2.90124, 26.055948], [2.543599, 2.893395, 34.224819], [2.549679, 2.88555, 42.39369], [1.375469, 1.56544, 28.268102], [1.381549, 1.557595, 36.436973], [1.387629, 1.54975, 44.605844], [4.140362, 1.361171, 27.792349], [4.146442, 1.353326, 35.96122], [4.152522, 1.345481, 44.130091], [1.576757, 4.335062, 28.256276], [1.582837, 4.327217, 36.425147], [1.588917, 4.319372, 44.594018], [4.341651, 4.130793, 27.780522], [4.347731, 4.122948, 35.949393], [4.353811, 4.115103, 44.118264], [5.357687, 5.630596, 21.88809], [5.363767, 5.622751, 30.056961], [5.369847, 5.614906, 38.225832], [5.375927, 5.607061, 46.394703], [3.179601, 2.794993, 29.992676], [3.185681, 2.787148, 38.161547], [3.191761, 2.779303, 46.330418], [5.70952, -0.001961, 23.939877], [5.7156, -0.009806, 32.108748], [5.72168, -0.017651, 40.277619], [2.85552, 2.852039, 23.939877], [2.8616, 2.844194, 32.108748], [2.86768, 2.836349, 40.277619], [2.854, 2.854, 0.0], [5.71256, -0.005883, 28.024312], [5.71864, -0.013728, 36.193183], [5.72472, -0.021573, 44.362054], [2.85856, 2.848117, 28.024312], [2.86464, 2.840272, 36.193183], [2.87072, 2.832427, 44.362054], [2.870484, 5.578386, 26.04787], [2.876564, 5.570541, 34.216741], [2.882644, 5.562696, 42.385612], [5.700012, 2.739986, 26.050284], [5.706092, 2.732141, 34.219155], [5.712172, 2.724296, 42.388026], [2.840555, 0.125692, 21.831884], [2.846635, 0.117847, 30.000755], [2.852715, 0.110002, 38.169626], [2.858795, 0.102157, 46.338497], [0.017107, 2.956247, 29.99834], [0.023187, 2.948402, 38.167211], [0.029267, 2.940557, 46.336082]]}, "structure_after_relaxing_A": {"symbols": ["O", "O", "O", "O", "O", "O", "O", "O", "O", "O", "O", "O", "O", "O", "O", "O", "O", "O", "O", "O", "O", "O", "O", "O", "O", "O", "O", "O", "O", "O", "O", "O", "O", "Nb", "Nb", "Nb", "Nb", "Nb", "Nb", "Nb", "Nb", "Nb", "Nb", "Nb", "K", "K", "K", "K", "K", "K", "K", "K", "K", "K", "K", "O", "O", "O", "O", "O", "O", "O", "O", "O", "O", "O", "O", "O", "O", "O", "O", "O", "O", "O", "O", "O", "O", "O", "O", "O", "O", "O", "O", "O", "O", "O", "O", "O", "O", "O", "O", "O", "O", "O", "Zr", "Zr", "Zr", "Zr", "Zr", "Zr", "Zr", "Zr", "Zr", "Zr", "Ti", "Ti", "Ti", "Sr", "Sr", "Sr", "Sr", "Sr", "Sr", "Sr", "Sr", "Sr", "Sr", "Sr", "Sr", "Sr"], "cell": [[5.708, 0.0, 0.0], [0.0, 5.708, 0.0], [0.01976, -0.025496, 48.44649]], "positions": [[1.472094, 1.308209, 48.154739], [1.42703, 1.426978, 7.962469], [1.390036, 1.413718, 15.917292], [4.28103, 1.427022, 7.963101], [4.248136, 1.44117, 15.932164], [1.348332, 4.249505, 48.15872], [1.42697, 4.280978, 7.962469], [1.391285, 4.295407, 15.911054], [4.28097, 4.281022, 7.963101], [4.248021, 4.269468, 15.92694], [5.794485, 0.007382, 1.960284], [5.708495, -8.2e-05, 9.953481], [5.691243, -0.011259, 17.908984], [2.822678, 2.855676, 2.032893], [2.853505, 2.853918, 9.953481], [2.784021, 2.862375, 17.896631], [1.449553, 1.440806, 4.007981], [1.42703, 1.426978, 11.944493], [1.434335, 1.38795, 19.950655], [4.318684, 1.413348, 3.961464], [4.28103, 1.427022, 11.943861], [4.255102, 1.441241, 19.837753], [1.45275, 4.281906, 4.005966], [1.42697, 4.280978, 11.944493], [1.416402, 4.310656, 19.966764], [4.319912, 4.306943, 3.959873], [4.28097, 4.281022, 11.943861], [4.218052, 4.312033, 19.882373], [5.712726, 0.002919, 5.969554], [5.707505, 8.2e-05, 13.934873], [2.886538, 2.856966, 5.987129], [2.854495, 2.854082, 13.934873], [2.917754, 2.788266, 21.830177], [-0.032373, 0.014905, 0.001119], [5.708, -0.0, 7.962785], [5.861143, -1.4e-05, 15.914416], [2.854, 2.854, 7.962785], [3.005518, 2.856054, 15.927767], [5.560764, 0.007311, 3.999202], [5.708, -0.0, 11.944177], [5.846359, 0.010291, 19.889654], [2.686045, 2.860356, 3.966402], [2.854, 2.854, 11.944177], [3.004919, 2.866397, 19.903592], [2.817535, 0.014024, 1.989692], [2.854011, -2.2e-05, 9.953481], [2.924536, 0.005696, 17.879603], [5.647515, 2.873532, 1.99092], [5.707989, 2.853978, 9.953481], [5.783775, 2.8577, 17.902512], [2.818291, 0.003145, 5.992235], [2.853989, 2.2e-05, 13.934873], [5.666981, 2.857331, 5.990842], [5.708011, 2.854022, 13.934873], [5.753632, 2.890153, 21.918097], [1.149545, 1.709397, 23.965436], [1.144415, 1.710886, 31.846981], [1.149908, 1.700025, 40.012822], [3.998489, 1.144556, 24.07382], [3.994558, 1.126271, 32.353329], [3.996182, 1.110633, 40.518615], [4.402893, 1.483982, -0.053462], [1.767167, 4.611613, 23.738748], [1.728642, 4.562117, 31.864167], [1.735696, 4.55178, 40.037995], [4.525459, 4.045036, 24.225255], [4.578785, 3.977502, 32.370515], [4.588174, 3.962572, 40.538665], [4.246625, 4.402041, -0.045537], [0.304661, -0.02195, 26.008203], [0.359432, 0.065637, 34.160535], [0.354363, 0.071307, 42.329345], [2.579721, 2.929727, 26.08951], [2.543599, 2.893395, 34.224819], [2.563998, 2.881037, 42.386109], [1.38555, 1.554822, 28.258755], [1.381549, 1.557595, 36.436973], [1.367885, 1.570619, 44.570448], [4.155991, 1.379264, 27.796942], [4.146442, 1.353326, 35.96122], [4.130826, 1.321663, 44.161937], [1.562464, 4.320247, 28.281959], [1.582837, 4.327217, 36.425147], [1.609534, 4.3381, 44.550849], [4.323072, 4.147705, 27.839037], [4.347731, 4.122948, 35.949393], [4.37889, 4.096518, 44.149668], [5.526737, 5.718822, 21.810637], [5.361787, 5.629778, 30.067053], [5.369847, 5.614906, 38.225832], [5.486912, 5.684589, 46.40752], [3.180738, 2.782398, 30.00622], [3.185681, 2.787148, 38.161547], [3.115804, 2.829151, 46.301611], [5.745259, -0.010634, 23.954815], [5.7156, -0.009806, 32.108748], [5.72041, -0.021461, 40.27765], [2.837552, 2.854882, 24.018725], [2.8616, 2.844194, 32.108748], [2.869354, 2.83078, 40.268597], [2.83855, 2.865359, -0.066596], [5.716833, 0.01309, 28.037869], [5.71864, -0.013728, 36.193183], [5.724458, -0.061065, 44.362174], [2.87697, 2.875915, 28.055239], [2.86464, 2.840272, 36.193183], [2.83984, 2.787783, 44.341194], [2.877929, 5.617559, 26.02668], [2.876564, 5.570541, 34.216741], [2.88007, 5.541798, 42.387796], [5.716625, 2.785885, 26.073101], [5.706092, 2.732141, 34.219155], [5.70524, 2.704438, 42.391874], [2.94644, 0.064495, 21.894349], [2.850585, 0.120336, 30.000554], [2.852715, 0.110002, 38.169626], [2.868796, -0.016075, 46.353864], [0.02185, 2.960398, 30.003162], [0.023187, 2.948402, 38.167211], [-0.008397, 2.836262, 46.360875]]}}, "run_times": ["r²SCAN relaxation of a strained layer in the DFT code, 4 runs (20 atoms): 18 to 51 s each on 16 vCPUs (AMD EPYC).", "r²SCAN bands and permittivity of a strained layer in the DFT code, 2 runs (20 atoms): 55 to 74 s each on 16 vCPUs (AMD EPYC).", "r²SCAN, HSE06, dielectric-dependent hybrid and spin–orbit levels of a strained layer in the DFT code, 2 runs (20 atoms): 91 to 276 s each on 16 vCPUs (AMD EPYC, Intel Xeon).", "r²SCAN relaxation of the superlattice (120 atoms): 441 s on 16 vCPUs (AMD EPYC)."]}